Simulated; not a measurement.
{"formula": "TiTa3Ir4", "space_group": "P4/mmm", "property": "relaxed structure and formation energy", "method": {"name": "r²SCAN", "program": "dft", "known_error": "On alloys and other crystals with few anions or none in our tests, it missed measured formation enthalpies by 0.05 eV per atom and volumes by 1.5% on average. Its competing phases and elements may have used any of our builds. Put on one zero, their energies agreed within 0.13 meV per atom in nine of ten, but about one magnetic run in fifty ended in another state."}, "notes": ["A learned potential took the relaxation's first steps, and DFT finished it. No distortion of lower symmetry was looked for, except any that an order of spins or orbitals brings, so the crystal may be unstable against one.", "The values with spin–orbit coupling rest on a further run, with no atom moved. All the others leave it out.", "The hull is built from a list of measured and predicted phases of these elements, in the same method. Most of those were relaxed by a learned potential and then loosely by DFT, which in a few left the potential's cell as it was.", "In our tests the cohesive energies of 22 transition metals missed by 0.4 eV per atom on average, and a compound carries its elements' errors in proportion.", "The states at the Fermi level are averaged over about 0.1 eV.", "A label such as Ta1 counts that element's sites, in the structure's order.", "The formation energy is relative to ω-Ti (lower in r²SCAN than its usual form), bcc Ta and fcc Ir.", "Our list of phases has no other structure of this formula, so none was compared."], "values": {"formation_energy_eV_per_atom": -0.724, "energy_above_hull_meV_per_atom": 10, "cohesive_energy_eV_per_atom": 7.85, "band_gap_eV": 0.0, "states_at_fermi_level_per_eV_per_atom": 0.67, "unenhanced_sommerfeld_coefficient_mJ_per_K2_per_mol_of_atoms": 1.58, "density_g_per_cm3": 18.12, "volume_Å3_per_atom": 15.57, "magnetic_order": "none", "formation_energy_with_spin_orbit_eV_per_atom": -0.723, "band_gap_with_spin_orbit_eV": 0.0, "states_at_fermi_level_with_spin_orbit_per_eV_per_atom": 0.67, "dimensions_of_bonding": 3, "is_polar": false, "nearest_neighbours_Å": {"Ti–Ir": 2.65, "Ta–Ir": 2.79}, "neighbours": {"Ti": "8 Ir at 2.65 Å and 4 Ti at 2.89 Å [cuboctahedron]", "Ta1": "8 Ir at 2.79 Å and 4 Ta at 2.89 Å [cuboctahedron]", "Ta2": "8 Ir (4 at 2.81 and 4 at 2.83 Å) and 4 Ta at 2.89 Å [cuboctahedron]", "Ir1": "4 Ti at 2.65 Å, 4 Ta at 2.83 Å and 4 Ir at 2.89 Å [cuboctahedron]", "Ir2": "8 Ta (4 at 2.79 and 4 at 2.81 Å) and 4 Ir at 2.89 Å [cuboctahedron]"}, "shortest_distances_of_other_pairs_Å": {"Ti–Ta": 3.65}, "lowest_mixture_of_other_formulas": [{"formula": "TaIr", "space_group": "Cmcm", "share_of_atoms": 0.7, "formation_energy_eV_per_atom": -0.652, "structure_is_by_analogy": true}, {"formula": "Ti5TaIr6", "space_group": "Immm", "share_of_atoms": 0.3, "formation_energy_eV_per_atom": -0.923, "structure_is_from": "Alexandria"}], "energy_above_that_mixture_meV_per_atom": 10}, "structure": {"cell": {"a": 2.886, "c": 14.957}, "sites": [["Ti", "1a", 0, 0, 0], ["Ta", "1b", 0, 0, 0.5], ["Ta", "2g", 0, 0, 0.244], ["Ir", "2h", 0.5, 0.5, 0.1129], ["Ir", "2h", 0.5, 0.5, 0.3727]], "relaxed_in": "r²SCAN", "before_relaxation": {"source": "a calculated one from the Alexandria database", "space_group": "P4/mmm", "cell": {"a": 2.906, "c": 15.017}, "sites": [["Ti", "1a", 0, 0, 0], ["Ta", "1b", 0, 0, 0.5], ["Ta", "2g", 0, 0, 0.2441], ["Ir", "2h", 0.5, 0.5, 0.1128], ["Ir", "2h", 0.5, 0.5, 0.3728]]}}, "notes_on_the_results": {"notes": ["The TaIr in the mixture lies 11 meV per atom below a measured form, which is in space group Pmma (COD 1523600).", "The relaxed crystal is itself among the listed phases, one from Alexandria.", "No lower state came from starting with parallel or opposed spins. The first, coarse run had moments, which died in the relaxation."]}, "run_times": {"relaxation_and_ground_state": ["The learned potential PET-MAD, first guess at the structure, which DFT may not use (8 atoms): 12 s on 4 vCPUs (AMD EPYC).", "r²SCAN single point, 9 runs: from 7 s (8 atoms, 288 k-points, light settings) to 33 s (16 atoms, 144 k-points, spin-polarised, light settings) on 4 vCPUs (AMD EPYC), summing to 2.7 min.", "r²SCAN single point (16 atoms, 144 k-points, spin-polarised, light settings): 16 s on 16 vCPUs (AMD EPYC).", "r²SCAN relaxation, 3 runs (8 atoms): from 11 s to 13 s (both of those: 324 k-points, spin-polarised, 5 steps) on 16 vCPUs (AMD EPYC), summing to 35 s.", "r²SCAN single point with band energies (8 atoms, 392 k-points, bands at 175 k-points): 24 s on 4 vCPUs (AMD EPYC).", "r²SCAN single point with density of states (8 atoms, 162 k-points, 1,296-point k-mesh for the density of states): 19 s on 4 vCPUs (AMD EPYC).", "r²SCAN+SOC single point with density of states (8 atoms, 162 k-points, 1,296-point k-mesh for the density of states): 19 s on 16 vCPUs (AMD EPYC).", "Together these used 33 vCPU-minutes."]}}